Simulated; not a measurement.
{"material": "P6₃/mmc Cd(10-11) on C2/c Cu₆Sn₅(110)", "family": "joints between two conductors", "design": {"substrate": "Cu6Sn5", "film": "Cd", "fit": 1}, "method": "One abrupt interface between two stoichiometric slabs in vacuum, at 0 K, with the film strained to the substrate. Indices are on the axes of each space group's standard setting. Each crystal was relaxed beforehand in r²SCAN+rVV10 in VASP. The learned potential PET-MAD ranked its faces and endings, and with D3 chose the arrangement, and but for magnetic metals and some other magnets set the film's thinning and inner displacements and each slab's far face, which DFT holds as they are. r²SCAN+rVV10 in our DFT code (PAW, 480 eV, dipole correction) relaxed up to 6 Å on each side of the interface, and the same atoms of each slab alone, for up to three pairs of endings. The values are those of the pair with the highest work of separation less the cost of its two cuts, which is the potential's less what the bare slabs gain in DFT.", "check_against_measurements": {"summary": "The works were compared with published values for 30 pairs. The 6 pairs of solid elements, whose values rest on estimated surface energies, were 0.27 J/m² off (root mean square), but the 24 of a metal on a carbide, nitride or boride, mostly measured as liquid drops and then raised by 28% (the median by which the solid metals' calculated surface energies exceed their liquids' measured surface tensions), were 1.3 J/m² too high on average, and their differences hardly beat predicting none (1.15 against 1.26 J/m²). The work functions of 41 faces, nearly all of elements, were 0.31 eV off, and 0.11 eV too low on average. Works between other compounds, and the distance, are unchecked. About a fifth of the library was added after this comparison: most of its magnets, ordered alloys and semimetals, every crystal of over 24 atoms, and those with Pr, Nd or a noble gas.", "properties": {"work of separation": {"bar": "missed, with an error in a change of 1.18 J/m², against a bar of 0.45 and 1.44 for predicting no change", "least_change_taken_as_resolved": "1.45 J/m²"}, "contact potential": {"bar": "missed, with an error in a change of 0.41 eV, against a bar of 0.30 and 0.82 for predicting no change", "least_change_taken_as_resolved": "0.45 eV"}}}, "warnings": ["Nothing tests how far the two crystals would react in time, or whether this interface could be grown. Other faces, endings or oxygen contents can give very different values."], "caution": "Some of these results are doubtful; see the notes after them.", "substrate": {"formula": "Cu6Sn5", "space_group": "C2/c", "lattice_lengths_A": [10.944, 7.237, 9.824], "face": "(110)", "cells_in_the_ending": 1, "outer_planes_before_relaxing": "Cu₂, Sn at 0.3 Å, Cu₂Sn₂ at 1.3 Å, Cu at 1.6 Å", "on_the_relaxed_bare_face": "each element's outermost atom lies at a depth of 0.0 Å for Sn and 0.2 Å for Cu", "bare_work_function_eV": 4.34}, "film": {"formula": "Cd", "space_group": "P6_3/mmc", "lattice_lengths_A": [2.981, 2.981, 5.549], "face": "(10-11)", "cells_in_the_ending": 1, "outer_planes_before_relaxing": "Cd, Cd at 0.4 Å, Cd at 2.3 Å, Cd at 2.7 Å", "note": "The lattice lengths are the unstrained crystal's, and the bare levels the strained film's.", "bare_work_function_eV": 4.12}, "fit": "7 cells of Cd(10-11) on 2 of Cu₆Sn₅(110), with [11-2-3] along [1-10], in 127.9 Å² and 158 atoms; the film is strained by +4.9% and −4.5% in the plane and +0.6% along its normal", "values": {"work_of_separation_J_per_m2": 1.64, "shortest_distance_across_A": 2.58, "contact_potential_eV": -0.23}, "standard_errors": {"work_of_separation_J_per_m2": 0.03, "contact_potential_eV": 0.04, "shortest_distance_across_A": 0.01}, "definitions": {"work_of_separation_J_per_m2": "The energy to part the interface into two relaxed slabs, with the film still strained.", "shortest_distance_across_A": "The shortest distance between an atom of the substrate and one of the film.", "contact_potential_eV": "The film's work function less the substrate's, on the bare faces that join.", "standard_errors": "Rough allowances for tied endings, a field in a slab, charge in r²SCAN's bands or a semimetal's gap on the k-mesh. They aren't statistical, and leave out the method's own error."}, "search": ["the learned potential PET-MAD, with D3's dispersion, relaxed 96 placings of 6 pairs of endings, and has a work of separation of 1.84 J/m² for this one", "Cu₆Sn₅ ends, before relaxing and in one cell of its face, in Cu₂, Sn at 0.3 Å, Cu₂Sn₂ at 1.3 Å, Cu at 1.6 Å", "Cd ends, before relaxing and in one cell of its face, in Cd, Cd at 0.4 Å, Cd at 2.3 Å, Cd at 2.7 Å"], "other_endings": ["in the same DFT with Cd ending in Cd, Cd at 2.0 Å, Cd at 2.3 Å, which ranks 0.04 J/m² behind: contact potential −0.31 eV and work of separation 1.59 J/m², with a bare work function of 4.03 eV for Cd and Cd–Cu nearest across (its joined cell's furthest atom, of Cd, moved 3.36 Å; less sure, for a rearranged joined cell and a slab that may have changed form)", "in the same DFT with Cu₆Sn₅ ending in CuSn, Cu₂Sn₂ at 1.0 Å, Cu at 1.3 Å, Sn at 1.9 Å (the cut goes through a plane of Cu₂Sn, and leaves it partly filled, with CuSn), which ranks 0.13 J/m² behind: contact potential −0.34 eV and work of separation 1.51 J/m², with a bare work function of 4.45 eV for Cu₆Sn₅ and Cd–Cu nearest across (its joined cell's furthest atom, of Cd, moved 1.25 Å; less sure, for a rearranged joined cell)", "another pair of endings ties with the first, in this ranking or in the potential's alone, so its values could have come first"], "bonding": "shortest distance across 2.58 Å (Cd–Cu, the film's atom first); contacts within 1.17 times their covalent radii and 0.7 Å of both atoms' shortest: Cd–Cu 21.9 per nm² at 2.58–3.22 Å, Cd–Sn 9.4 per nm² at 2.88–3.22 Å", "structure": {"cell_A": [[6.56, 0.0, 0.0], [2.45, 19.495, 0.0], [0.0, 0.0, 36.0]], "symbols": "Sn Sn Cu Cu Sn Sn Sn Cu Cu Cu Sn Cu Cu Sn Cu Cu Cu Sn Sn Sn Cu Cu Sn Sn Cu Cu Sn Sn Sn Cu Cu Cu Sn Cu Cu Sn Cu Cu Cu Sn Sn Sn Cu Cu Sn Sn Cu Cu Sn Sn Sn Cu Cu Cu Sn Cu Cu Sn Cu Cu Cu Sn Sn Sn Cu Cu Sn Sn Cu Cu Sn Sn Sn Cu Cu Cu Sn Cu Cu Sn Cu Cu Cu Sn Sn Sn Cu Cu Cd Cd Cd Cd Cd Cd Cd Cd Cd Cd Cd Cd Cd Cd Cd Cd Cd Cd Cd Cd Cd Cd Cd Cd Cd Cd Cd Cd Cd Cd Cd Cd Cd Cd Cd Cd Cd Cd Cd Cd Cd Cd Cd Cd Cd Cd Cd Cd Cd Cd Cd Cd Cd Cd Cd Cd Cd Cd Cd Cd Cd Cd Cd Cd Cd Cd Cd Cd Cd Cd", "substrate_atoms": 88, "positions_from_the_learned_potential_A": [[1.66, 4.54, 6.58], [4.82, 3.84, 6.97], [1.3, 7.02, 7.48], [0.53, 2.31, 7.54], [2.75, 0.71, 7.47], [7.62, 9.49, 8.19], [5.47, 6.55, 8.29], [3.31, 8.09, 8.58], [2.68, 3.14, 8.66], [4.9, 1.82, 8.73], [2.25, 5.66, 9.42], [5.26, 9.21, 9.64], [4.62, 4.33, 9.74], [0.39, 3.03, 10.09], [4.3, 6.9, 10.68], [6.51, 5.58, 10.82], [5.88, 0.63, 10.87], [3.5, 1.97, 10.91], [2.85, 9.1, 11.04], [6.37, 8.04, 11.92], [2.03, 6.54, 11.95], [1.22, 1.69, 12.24], [4.27, 4.88, 12.38], [0.93, 4.37, 13.04], [3.99, 7.54, 13.18], [3.17, 2.72, 13.49], [5.4, 1.23, 13.47], [2.34, 0.18, 14.32], [1.7, 7.21, 14.51], [5.89, 8.61, 14.49], [5.26, 3.72, 14.59], [0.91, 2.37, 14.73], [4.79, 6.23, 15.38], [6.55, 0.01, 15.68], [7.15, 4.91, 15.75], [2.96, 3.59, 16.02], [6.86, 7.4, 16.7], [2.54, 6.03, 16.89], [1.81, 1.18, 16.91], [6.08, 2.59, 16.97], [5.37, 9.63, 16.95], [2.47, 8.53, 17.75], [4.68, 7.02, 17.88], [3.77, 2.19, 18.04], [2.88, 14.29, 6.58], [6.05, 13.59, 6.97], [2.53, 16.76, 7.48], [1.75, 12.06, 7.54], [3.98, 10.45, 7.47], [8.85, 19.24, 8.19], [6.69, 16.3, 8.29], [4.54, 17.83, 8.58], [3.9, 12.89, 8.66], [6.13, 11.57, 8.73], [3.48, 15.4, 9.42], [6.49, 18.96, 9.64], [5.84, 14.07, 9.74], [1.61, 12.78, 10.09], [5.52, 16.65, 10.68], [7.73, 15.33, 10.82], [7.11, 10.38, 10.87], [4.72, 11.72, 10.91], [4.07, 18.84, 11.04], [7.6, 17.79, 11.92], [3.25, 16.29, 11.95], [2.44, 11.44, 12.24], [5.5, 14.63, 12.38], [2.14, 14.11, 13.05], [5.21, 17.31, 13.15], [4.39, 12.47, 13.5], [6.62, 10.98, 13.47], [3.56, 9.92, 14.29], [2.93, 16.97, 14.47], [7.11, 18.36, 14.43], [6.45, 13.48, 14.6], [2.12, 12.11, 14.76], [5.95, 15.99, 15.36], [7.77, 9.78, 15.67], [8.34, 14.68, 15.75], [4.15, 13.35, 16.06], [8.0, 17.16, 16.54], [3.69, 15.84, 16.88], [3.04, 10.96, 16.91], [7.27, 12.39, 16.98], [6.61, 19.36, 16.9], [3.45, 18.27, 17.92], [5.79, 16.97, 17.8], [4.94, 11.93, 18.17], [4.31, 12.35, 29.42], [7.79, 13.13, 28.98], [5.43, 14.05, 27.03], [2.8, 12.01, 26.52], [6.86, 12.91, 24.58], [3.64, 13.69, 23.99], [7.04, 14.45, 21.91], [4.84, 12.63, 21.45], [2.69, 13.21, 19.2], [5.34, 14.47, 18.79], [3.72, 15.13, 29.42], [7.2, 15.91, 28.98], [4.84, 16.84, 27.03], [2.21, 14.8, 26.52], [6.27, 15.69, 24.58], [3.34, 16.45, 24.28], [7.64, 17.25, 22.56], [3.37, 15.27, 21.32], [8.11, 15.71, 18.73], [5.84, 16.74, 20.4], [3.13, 17.92, 29.42], [6.61, 18.7, 28.98], [1.8, 0.13, 27.03], [8.18, 17.58, 26.52], [5.68, 18.48, 24.58], [2.6, 19.29, 24.24], [4.3, 0.58, 22.39], [3.92, 18.1, 21.86], [8.11, 18.76, 20.0], [2.83, 0.25, 19.75], [6.65, 1.21, 29.42], [3.58, 1.99, 28.98], [1.22, 2.91, 27.03], [5.15, 0.87, 26.52], [2.65, 1.77, 24.58], [6.1, 2.59, 24.13], [3.55, 3.4, 22.15], [1.06, 1.44, 21.84], [5.29, 2.26, 20.11], [1.54, 2.86, 19.21], [6.07, 3.99, 29.42], [2.99, 4.77, 28.98], [7.19, 5.7, 27.03], [4.56, 3.66, 26.52], [2.06, 4.55, 24.58], [5.3, 5.28, 24.03], [2.67, 6.06, 22.18], [6.89, 4.26, 21.5], [3.78, 4.83, 19.19], [6.86, 5.42, 18.55], [5.48, 6.78, 29.42], [2.4, 7.56, 28.98], [6.6, 8.48, 27.03], [3.97, 6.44, 26.52], [1.47, 7.34, 24.58], [4.79, 8.09, 24.16], [2.16, 8.99, 22.18], [6.3, 6.95, 21.86], [3.82, 7.63, 20.25], [6.63, 8.37, 19.4], [4.89, 9.56, 29.42], [1.82, 10.34, 28.98], [6.01, 11.27, 27.03], [3.38, 9.23, 26.52], [7.44, 10.12, 24.58], [4.31, 10.93, 24.16], [1.86, 11.9, 22.27], [5.57, 9.77, 21.83], [3.3, 10.5, 19.86], [6.94, 11.38, 19.81]], "relaxed_positions_A": [[1.66, 4.54, 6.58], [4.82, 3.84, 6.97], [1.3, 7.02, 7.48], [0.53, 2.31, 7.54], [2.75, 0.71, 7.47], [7.62, 9.49, 8.19], [5.47, 6.55, 8.29], [3.31, 8.09, 8.58], [2.68, 3.14, 8.66], [4.9, 1.82, 8.73], [2.25, 5.66, 9.42], [5.26, 9.21, 9.64], [4.62, 4.33, 9.74], [0.39, 3.03, 10.09], [4.3, 6.9, 10.68], [6.51, 5.58, 10.82], [5.88, 0.63, 10.87], [3.5, 1.97, 10.91], [2.85, 9.1, 11.04], [6.37, 8.04, 11.92], [2.03, 6.54, 11.95], [1.22, 1.69, 12.24], [4.27, 4.88, 12.38], [0.92, 4.37, 13.04], [3.98, 7.54, 13.19], [3.15, 2.74, 13.49], [5.39, 1.27, 13.48], [2.33, 0.19, 14.31], [1.67, 7.24, 14.52], [5.88, 8.63, 14.5], [5.25, 3.75, 14.59], [0.91, 2.37, 14.76], [4.79, 6.24, 15.39], [6.55, 0.03, 15.68], [7.16, 4.94, 15.72], [2.97, 3.62, 16.04], [6.84, 7.4, 16.74], [2.52, 6.06, 16.91], [1.81, 1.2, 16.92], [6.1, 2.65, 17.0], [5.37, 9.65, 16.98], [2.45, 8.55, 17.78], [4.65, 7.02, 17.89], [3.78, 2.2, 18.05], [2.88, 14.29, 6.58], [6.05, 13.59, 6.97], [2.53, 16.76, 7.48], [1.75, 12.06, 7.54], [3.98, 10.45, 7.47], [8.85, 19.24, 8.19], [6.69, 16.3, 8.29], [4.54, 17.83, 8.58], [3.9, 12.89, 8.66], [6.13, 11.57, 8.73], [3.48, 15.4, 9.42], [6.49, 18.96, 9.64], [5.84, 14.07, 9.74], [1.61, 12.78, 10.09], [5.52, 16.65, 10.68], [7.73, 15.33, 10.82], [7.11, 10.38, 10.87], [4.72, 11.72, 10.91], [4.07, 18.84, 11.04], [7.6, 17.79, 11.92], [3.25, 16.29, 11.95], [2.44, 11.44, 12.24], [5.5, 14.63, 12.38], [2.13, 14.11, 13.05], [5.21, 17.31, 13.15], [4.37, 12.49, 13.51], [6.61, 11.0, 13.48], [3.55, 9.93, 14.29], [2.92, 17.01, 14.47], [7.11, 18.39, 14.43], [6.45, 13.49, 14.61], [2.12, 12.11, 14.78], [5.95, 16.01, 15.37], [7.77, 9.81, 15.68], [8.35, 14.72, 15.72], [4.15, 13.36, 16.09], [8.0, 17.19, 16.56], [3.7, 15.87, 16.88], [3.03, 10.99, 16.95], [7.27, 12.48, 17.01], [6.61, 19.38, 16.91], [3.47, 18.28, 17.91], [5.8, 16.98, 17.83], [4.94, 11.94, 18.22], [4.28, 12.31, 29.49], [7.76, 13.08, 29.05], [5.4, 14.01, 27.09], [2.77, 11.97, 26.59], [6.83, 12.86, 24.65], [3.66, 13.66, 24.02], [7.1, 14.43, 22.0], [4.87, 12.63, 21.44], [2.65, 13.16, 19.29], [5.25, 14.5, 18.85], [3.69, 15.09, 29.49], [7.17, 15.87, 29.05], [4.81, 16.8, 27.09], [2.18, 14.76, 26.59], [6.24, 15.65, 24.65], [3.32, 16.42, 24.35], [7.63, 17.25, 22.66], [3.4, 15.26, 21.36], [8.11, 15.65, 18.67], [5.92, 16.72, 20.45], [3.1, 17.88, 29.49], [6.59, 18.65, 29.05], [1.77, 0.09, 27.09], [8.15, 17.54, 26.59], [5.65, 18.43, 24.65], [2.63, 19.26, 24.3], [4.37, 0.58, 22.51], [3.94, 18.07, 21.9], [8.16, 18.72, 20.06], [2.88, 0.2, 19.79], [6.63, 1.17, 29.49], [3.55, 1.95, 29.05], [1.19, 2.87, 27.09], [5.12, 0.83, 26.59], [2.62, 1.73, 24.65], [6.13, 2.58, 24.19], [3.57, 3.38, 22.24], [1.1, 1.42, 21.88], [5.25, 2.22, 20.17], [1.55, 2.81, 19.27], [6.04, 3.95, 29.49], [2.96, 4.73, 29.05], [7.16, 5.66, 27.09], [4.53, 3.62, 26.59], [2.03, 4.51, 24.65], [5.32, 5.26, 24.08], [2.68, 6.04, 22.25], [6.88, 4.24, 21.51], [3.76, 4.81, 19.24], [6.84, 5.37, 18.55], [5.45, 6.74, 29.49], [2.37, 7.52, 29.05], [6.57, 8.44, 27.09], [3.94, 6.4, 26.59], [1.44, 7.3, 24.65], [4.8, 8.06, 24.22], [2.25, 8.98, 22.31], [6.37, 6.95, 21.93], [3.84, 7.6, 20.31], [6.61, 8.29, 19.44], [4.86, 9.52, 29.49], [1.79, 10.3, 29.05], [5.98, 11.23, 27.09], [3.36, 9.19, 26.59], [7.42, 10.08, 24.65], [4.33, 10.91, 24.22], [1.86, 11.86, 22.34], [5.57, 9.74, 21.87], [3.28, 10.46, 19.92], [6.93, 11.3, 19.84]], "largest_force_eV_per_A": 0.038}, "notes_on_the_results": {"warnings": ["The joined cell has rearranged, moving an atom of Cd in Cd by 1.4 Å, and another search could end elsewhere."]}, "run_times": ["structure search with the learned potential PET-MAD and D3 (158 atoms): 389 s on 16 vCPUs (Intel Xeon).", "r²SCAN+rVV10 relaxation of a slab in our DFT code, 7 runs (70 to 158 atoms): 164 to 1,303 s each on 16 vCPUs (AMD EPYC).", "r²SCAN+rVV10 single point of a slab in our DFT code, 3 runs (158 atoms): 243 to 293 s each on 60 vCPUs (AMD EPYC).", "r²SCAN+rVV10 single point of a slab in our DFT code, 4 runs (70 to 88 atoms): 101 to 198 s each on 16 vCPUs (AMD EPYC, Intel Xeon)."]}